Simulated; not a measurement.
{"formula": "Mg5InAl", "space_group": "P4/mmm", "property": "electric field gradients and quadrupole couplings", "method": {"name": "r²SCAN", "program": "dft", "known_error": "In our tests on 74 crystals, 83 quadrupole couplings of various elements lay typically 10% from the measured ones, and within 25% four times in five, though small ones can be far off."}, "notes": ["The gradients are for atoms at rest. Vzz is the tensor's principal value of largest size. A coupling is the size of eQVzz/h, for the isotope's tabulated quadrupole moment Q (Stone, IAEA, INDC(NDS)-0833, 2021). A site's number counts its element's sites in the structure's order.", "Spin–orbit coupling is left out, which can move the gradients at and beside In. In our tests it moved some heavy elements' by next to nothing, and Bi's in Bi₂Se₃ by over half."], "caution": "Some of these results are doubtful; see the notes after them.", "values": {"sites": {"Mg1": {"Vzz_1e21_V_per_m2": -0.97, "asymmetry": 0.0, "isotope": "25Mg", "quadrupole_coupling_size_MHz": 4.66, "highest_NQR_line_MHz": 1.4}, "Mg2": {"Vzz_1e21_V_per_m2": -0.93, "asymmetry": 0.65, "isotope": "25Mg", "quadrupole_coupling_size_MHz": 4.49, "highest_NQR_line_MHz": 1.26}, "In": {"Vzz_1e21_V_per_m2": 6.65, "asymmetry": 0.0, "isotope": "115In", "quadrupole_coupling_size_MHz": 124, "highest_NQR_line_MHz": 20.7}, "Al": {"Vzz_1e21_V_per_m2": 1.66, "asymmetry": 0.0, "Vzz_axis": "along c", "isotope": "27Al", "quadrupole_coupling_size_MHz": 5.89, "highest_NQR_line_MHz": 1.77}}}, "structure": {"cell": {"a": 4.628, "c": 7.578}, "sites": [["Mg", "1a", 0, 0, 0], ["Mg", "4i", 0, 0.5, 0.2855], ["In", "1c", 0.5, 0.5, 0], ["Al", "1d", 0.5, 0.5, 0.5]], "relaxed_in": "r²SCAN", "starting_structure": "a calculated one from the Alexandria database"}, "ground_state": {"method": "r²SCAN", "program": "dft", "energy_above_hull_meV_per_atom": 96, "magnetic_order": "none"}, "notes_on_the_results": {"notes": ["By Löwdin's projections, Al's p orbital along the axis of Vzz holds 1.02 electrons, and the two across it 1.29 each on average. These counts move charge from anions to cations, so they compare only between sites with like neighbours, and to about 0.03 electron. In our tests such counts followed large changes of a gradient, but not always those of about 10%.", "At Mg1, Mg2 and In, a coarser mesh of k-points may change the gradient by up to a quarter, or by 0.04 × 10²¹ V/m² where it is small."]}, "run_times": {"this_property": ["r²SCAN single point with electric field gradients (7 atoms, 2,366 k-points): 8 s on 16 vCPUs (Intel Xeon).", "r²SCAN single point with electric field gradients (7 atoms, 1,210 k-points): 24 s on 4 vCPUs (Intel Xeon).", "r²SCAN single point (7 atoms, 576 k-points): 24 s on 4 vCPUs (Intel Xeon).", "Together these used 5.3 vCPU-minutes."]}}